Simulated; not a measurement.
{"formula": "BiSiTe3", "space_group": "P-31m", "property": "Bader charges", "method": {"name": "r²SCAN+rVV10, with Bader's analysis of the density", "program": "our DFT code", "known_error": "In our tests on over 100 crystals, our DFT code's and VASP's mean charges of an element differed by 0.01 e in the median, and by about 0.3 e at most, in perchlorates, where our DFT code's match a calculation with all the electrons."}, "notes": ["A Bader charge is not an oxidation state: in a salt it's usually smaller, and in an alloy it also counts how the atoms share the space.", "Our own script averages the atoms' charges, and gives any maximum of the density on a bond between two like atoms of a non-metal or metalloid to those atoms.", "The values leave out spin–orbit coupling.", "The remaining notes are on the crystal's structure and ground state.", "The ground state's two gaps alone don't show whether spin–orbit coupling has inverted the bands.", "Without spin–orbit coupling, the gap in r²SCAN+rVV10 of a compound of Pb, Bi or Po can be far wider than the real one, as it is in PbTe and Bi₂Te₃.", "With spin–orbit coupling a gap in r²SCAN+rVV10 is usually too narrow, unless the bands are inverted, so it needn't be nearer the real one than the gap without."], "structure": {"cell": {"a": 7.294, "c": 7.307}, "sites": [["Bi", "2c", "1/3", "2/3", 0], ["Si", "2e", 0, 0, 0.1583], ["Te", "6k", 0.3265, 0, 0.2724]], "relaxed_in": "r²SCAN+rVV10", "starting_structure": "a calculated one, made by putting other elements into a structure from the Materials Project or the Crystallography Open Database and relaxing it with the learned potential PET-OMat"}, "values": {"mean_charges_e": {"Bi": 0.8, "Si": 0.71, "Te": -0.5}, "mean_basin_volumes_Å3": {"Bi": 27.0, "Si": 16.4, "Te": 41.6}}, "ground_state": {"method": "r²SCAN+rVV10", "program": "our DFT code", "energy_above_hull_meV_per_atom": 0, "magnetic_order": "none"}, "run_times": {"this_property": ["Our DFT code, r²SCAN+rVV10 single point with Bader charges (10 atoms, 5×5×5 k-mesh): 26 s on 4 vCPUs (Intel Xeon)."]}}